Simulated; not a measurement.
{"series": "Capture at the (+2/+1) level of Cl_i in silicon, alone and with a neighbouring defect", "what_changes": "the neighbour", "about": "These values are gathered from the members' own records, and the series may have further members that aren't given here. A pair of members is compared in the methods that have both. The methods disagree on it if two put it in opposite orders, each by more than any stated margin, and it's otherwise too close to tell if one is within that margin. Signs are counted likewise. A percentage is null where the mean size is within the margin. Agreement between methods doesn't show that they're right.", "quantities": [{"quantity": "the level above the valence band, in eV", "methods_and_checks": ["DFT, in supercells of 120 to 224 sites, with the screened hybrid HSE06, r²SCAN with 1/ε∞ of exact exchange (DD-r²SCAN), the middle-range hybrid HISS and plain r²SCAN. Each has its own band edges and its own curves, along the line between the two charges' minima. A small v is a vacancy. HSE06's levels passed their lab check, missing 55 measured ones, mostly in Si, Ge and GaN, by 0.13 eV on average (10% of the gap), while HISS's and r²SCAN's failed it. HSE06's differences within a host missed by 0.14 eV, nearly their own mean size, its only three in oxides were about 0.4 eV too shallow, and no gate oxide or silicon nitride was checked."], "members": [{"member": "v_Si–Cl_i", "note": "Its own record has further notes. It's outside the gap in r²SCAN.", "HSE06": 0.17, "DD-r²SCAN": 0.09, "r²SCAN": -0.06}, {"member": "As_Si–Cl_i", "note": "+1 is never the stable charge. Its own record has further notes.", "HSE06": 0.6, "DD-r²SCAN": 0.54, "HISS": 0.84, "r²SCAN": 0.32}, {"member": "Sb_Si–Cl_i", "note": "+1 is never the stable charge. Its own record has further notes.", "HSE06": 0.7, "DD-r²SCAN": 0.64, "HISS": 0.94, "r²SCAN": 0.41}, {"member": "Bi_Si–Cl_i", "note": "+1 is never the stable charge. Its own record has further notes.", "HSE06": 0.69, "DD-r²SCAN": 0.63, "HISS": 0.94, "r²SCAN": 0.4}], "agreement": {"margin": 0.03, "all methods": {"on_each_member's_sign": {"agree": 3, "disagree": 1}, "on_each_pair's_order": {"agree": 5, "disagree": 0, "too_close_to_tell": 1}}, "DD-r²SCAN against HSE06": {"on_each_member's_sign": {"agree": 4, "disagree": 0}, "on_each_pair's_order": {"agree": 5, "disagree": 0, "too_close_to_tell": 1}, "mean_difference": -0.065, "mean_absolute_difference_as_percent_of_the_mean_size": 12.0, "mean_absolute_difference_in_changes_between_members_as_percent_of_their_mean_size": 3.6}, "r²SCAN against HSE06": {"on_each_member's_sign": {"agree": 3, "disagree": 1}, "on_each_pair's_order": {"agree": 5, "disagree": 0, "too_close_to_tell": 1}, "mean_difference": -0.272, "mean_absolute_difference_as_percent_of_the_mean_size": 50.5, "mean_absolute_difference_in_changes_between_members_as_percent_of_their_mean_size": 11.3}, "HISS against HSE06": {"on_each_member's_sign": {"agree": 3, "disagree": 0}, "on_each_pair's_order": {"agree": 2, "disagree": 0, "too_close_to_tell": 1}, "mean_difference": 0.243, "mean_absolute_difference_as_percent_of_the_mean_size": 36.7, "mean_absolute_difference_in_changes_between_members_as_percent_of_their_mean_size": 10.0}}}, {"quantity": "the mean of the two charges' relaxation energies, in eV", "methods_and_checks": ["DFT, in supercells of 120 to 224 sites, with the screened hybrid HSE06, r²SCAN with 1/ε∞ of exact exchange (DD-r²SCAN), the middle-range hybrid HISS and plain r²SCAN. Each has its own band edges and its own curves, along the line between the two charges' minima. A small v is a vacancy. These missed their lab check: 20 in HSE06, mostly in GaN, were too large by 0.17 eV on average (53% of their mean), as an offset and not a factor, though changes within a host were good to 28%."], "members": [{"member": "v_Si–Cl_i", "note": "Its own record has further notes.", "HSE06": 0.08, "DD-r²SCAN": 0.08, "r²SCAN": 0.05}, {"member": "As_Si–Cl_i", "note": "+1 is never the stable charge. Its own record has further notes.", "DD-r²SCAN": 0.21, "HISS": 0.26, "r²SCAN": 0.17}, {"member": "Sb_Si–Cl_i", "note": "+1 is never the stable charge. Its own record has further notes. HSE06's, DD-r²SCAN's, HISS's and r²SCAN's rest on an extended curve.", "HISS": 0.28, "r²SCAN": 0.15}, {"member": "Bi_Si–Cl_i", "note": "+1 is never the stable charge. Its own record has further notes. HSE06's, DD-r²SCAN's, HISS's and r²SCAN's rest on an extended curve.", "HSE06": 0.2, "DD-r²SCAN": 0.2, "HISS": 0.26, "r²SCAN": 0.13}]}, {"quantity": "the classical barrier to capturing a hole, in eV, where the level is in the gap and the curves give one under 2.5", "methods_and_checks": ["DFT, in supercells of 120 to 224 sites, with the screened hybrid HSE06, r²SCAN with 1/ε∞ of exact exchange (DD-r²SCAN), the middle-range hybrid HISS and plain r²SCAN. Each has its own band edges and its own curves, along the line between the two charges' minima. A small v is a vacancy. These missed their lab check: half of 16 in HSE06 were 0.12 to 2.3 eV where the measured activation energy is under 0.09, so a high one doesn't show that the real capture is slow."], "members": [{"member": "v_Si–Cl_i", "note": "Its own record has further notes.", "HSE06": 0.02, "DD-r²SCAN": 0.0}, {"member": "As_Si–Cl_i", "note": "+1 is never the stable charge. Its own record has further notes. HSE06's, DD-r²SCAN's and r²SCAN's rest on an extended curve.", "HSE06": 0.08, "DD-r²SCAN": 0.06, "r²SCAN": 0.01}, {"member": "Sb_Si–Cl_i", "note": "+1 is never the stable charge. Its own record has further notes. HSE06's and DD-r²SCAN's rest on an extended curve.", "HSE06": 0.1, "DD-r²SCAN": 0.08, "r²SCAN": 0.03}, {"member": "Bi_Si–Cl_i", "note": "+1 is never the stable charge. Its own record has further notes. HSE06's, DD-r²SCAN's and HISS's rest on an extended curve.", "DD-r²SCAN": 0.09, "r²SCAN": 0.04}]}]}